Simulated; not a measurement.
{"material": "amorphous SiO₂/largely crystalline HfO₂ with an oxide layer of 50% Nd and 50% P", "family": "dipole layers between amorphous silica and largely crystalline hafnia", "design": {"dopant": "Nd", "codopant": "P", "share": 50}, "added_cations_1e14_per_cm2": {"Nd": 3.63, "P": 3.63}, "method": "Learned potentials made this structure. NEP89 quenched the two films, and PET-MAD relaxed them, and then, with every mass set to 25 u, melted the middle of the stack at 5000 K, held it at 3200 K for 4.5 ps, cooled it to 1400 K in 9 ps and then to 100 K, and relaxed it. r²SCAN in our DFT code at 500 eV (PAW, Γ point, dipole correction) then relaxed it for up to 12 steps, towards 0.12 eV/Å. Atoms tagged 0 stayed where the potentials put them, and those tagged 2 moved as one body. The undoped stacks' and crystalline oxides' values were calculated beforehand in our DFT code, with the same PAW files. A threshold shift is the vacuum step of a blank, which is the same stack with a layer of HfO₂, less this stack's. The learned potential is poor for open 4f shells, so it melted La in place of Nd, and only the DFT relaxation tells the two apart. There Nd is trivalent, with its 4f electrons held in the core, so their levels are left out of the gap. In trials with P alone, no chain of bonds joined the silica to the hafnia in 3 of 16 cells. The shift of such a cell is that of two separate faces with the oxide between them, and not of a bonded gate stack.", "check_against_measurements": "This method missed its check: for six elements, differences between mean shifts were 0.32 V off, where 0.25 was allowed and predicting no change gives 0.44. That supports a large change's direction, and not its size. The other quantities are unchecked. No measured shift was compared for Nd. No measured shift was compared for P.", "limits": "There is no silicon channel, gate metal or fixed charge, and the layer was put at the interface by hand. The potentials have no explicit long-range electrostatics. PET-MAD's energies favour large dipoles more than r²SCAN's do, so it probably exaggerates differences between layers. The slab's free faces can set its gap. The melt's height is fixed by an assumed volume for each oxide, which the added thickness mostly repeats.", "note": "This is one small glass. Its step scatters from glass to glass by 0.6 to 1.2 V, depending on the layer, so only the mean of many is a prediction. A state's shares are as our DFT code divides it among the atoms, and another division would give other shares.", "caution": "Some of these results are doubtful; see the notes after them.", "zero_of_the_shifts": "The blank only adds HfO₂ to HfO₂, which should shift nothing, yet its vacuum step lies 0.26 ± 0.05 V from that of the stack with no layer, for an unknown cause. So the zero of these shifts is unsure by about that much, and those from the blank were mostly more negative than the measured ones.", "threshold_shift_of_all_cells_V": {"mean": -0.519, "standard_error": 0.081, "cells": 128, "mean_from_the_stack_with_no_layer": -0.254}, "r2SCAN": {"vacuum_step_hafnia_less_silica_eV": -1.465, "slab_gap_eV": 4.17, "highest_filled_state_shares": {"O": 0.95, "Si": 0.03, "Hf": 0.0, "Nd": 0.01, "P": 0.0}, "lowest_empty_state_shares": {"O": 0.38, "Si": 0.0, "Hf": 0.61, "Nd": 0.01, "P": 0.0}, "threshold_shift_V": 0.691, "largest_force_left_eV_per_angstrom": 0.157, "dopants": {"Nd": {"effective_coordination_number": 5.84, "oxygen_bond_angstrom": 2.41, "share_of_its_oxygens_on_Si": 0.12, "share_of_its_oxygens_on_Hf": 0.72}, "P": {"effective_coordination_number": 3.95, "oxygen_bond_angstrom": 1.534, "share_of_its_oxygens_on_Si": 0.19, "share_of_its_oxygens_on_Hf": 0.5}}, "Si_O_Si_bridges": 45, "oxygens_on_one_Si": 6, "O_O_bonds": 0}, "structure_from_the_learned_potentials": {"cell_angstrom": [10.5, 10.5, 30.0], "elements": "O O O O O O Si O O O O Si O Si O O O O O O Si Si O O O Si O O Si Si O O Si O O O Si Si O O O Si O Si O Si O O O O O Si Si Si O O Si Si O Si O Si O Si O O O Si O O O Si O O O Hf O O O Hf Hf Hf O O O Hf Hf O O O O O O O O O O O Hf O O Hf O Hf O Hf O O Hf Hf O O Hf O O Hf Hf Hf O O O O O Hf Hf Hf O O O O O O Hf O O O Hf Hf O O Hf Hf O O O O Nd O O Nd P O P O P O O O Nd O O O O O O P Nd O", "tags": "100011010110110101000100011010111101001101001011100110001101101100100010121122221211212212122221111112212112212121122112222121111212211211122212111111111111111111111111", "positions_angstrom": [[0.32, 5.579, 12.611], [0.661, 9.747, 8.348], [6.392, 0.08, 6.083], [7.056, 6.276, 7.973], [9.255, 1.356, 12.072], [6.578, 4.595, 9.927], [3.548, 4.322, 8.595], [1.396, 1.12, 13.094], [1.014, 5.761, 5.725], [2.236, 8.846, 10.582], [6.862, 8.417, 13.667], [2.032, 4.522, 6.024], [3.493, 6.775, 11.902], [6.158, 9.314, 10.06], [0.21, 8.219, 6.23], [8.562, 2.257, 9.707], [8.786, 9.761, 7.073], [3.75, 5.323, 9.831], [6.623, 9.384, 8.497], [3.448, 2.837, 9.242], [7.683, 5.137, 8.904], [3.476, 8.343, 11.507], [4.848, 4.446, 7.626], [6.923, 8.059, 6.148], [3.56, 4.6, 5.372], [10.352, 6.201, 9.698], [5.202, 4.612, 12.041], [0.083, 6.417, 8.136], [1.64, 10.064, 9.656], [8.781, 2.547, 8.097], [7.362, 8.774, 11.018], [2.616, 4.356, 12.06], [2.224, 8.534, 14.263], [3.312, 9.033, 13.038], [0.452, 0.403, 5.97], [0.418, 3.046, 11.595], [10.4, 6.648, 6.526], [6.131, 1.59, 6.65], [0.88, 5.034, 10.126], [9.082, 7.665, 12.808], [1.228, 3.154, 5.575], [1.056, 4.49, 11.649], [7.602, 1.926, 7.21], [0.953, 1.858, 6.536], [0.108, 7.409, 10.759], [5.069, 4.354, 6.019], [8.79, 5.834, 9.88], [4.828, 8.547, 10.609], [5.618, 0.164, 12.889], [2.431, 1.623, 7.146], [10.278, 2.245, 7.59], [0.406, 1.448, 11.911], [8.275, 2.409, 11.326], [3.51, 1.493, 8.338], [5.62, 2.829, 5.699], [5.017, 1.381, 7.804], [7.576, 7.814, 12.313], [6.746, 4.843, 11.543], [8.871, 6.285, 6.04], [3.824, 5.246, 11.456], [0.792, 0.587, 10.567], [7.275, 6.494, 6.381], [6.965, 6.373, 12.002], [0.044, 7.166, 12.382], [2.263, 4.556, 7.636], [8.531, 4.134, 7.966], [5.794, 0.375, 10.33], [10.399, 9.663, 6.902], [6.222, 5.468, 5.626], [3.064, 0.186, 9.147], [1.009, 8.031, 13.321], [7.186, 9.444, 6.962], [5.213, 9.39, 19.713], [4.001, 10.069, 24.616], [7.613, 0.533, 20.795], [8.921, 2.404, 20.462], [9.237, 2.422, 22.614], [7.497, 7.628, 24.57], [7.503, 10.071, 24.618], [5.748, 3.67, 24.198], [9.29, 6.378, 20.108], [7.5, 1.011, 23.093], [6.931, 0.272, 18.048], [9.235, 4.267, 20.05], [3.999, 2.376, 24.565], [5.705, 9.182, 17.469], [4.003, 6.256, 23.092], [9.25, 10.392, 22.804], [0.383, 1.371, 21.042], [3.998, 4.819, 24.624], [6.768, 2.827, 20.141], [2.243, 2.416, 22.613], [0.503, 4.816, 24.628], [9.245, 7.67, 22.612], [5.752, 10.393, 22.801], [1.357, 3.64, 19.625], [2.579, 1.77, 16.811], [4.008, 1.066, 20.968], [8.594, 1.183, 16.59], [7.388, 6.386, 20.999], [9.254, 6.075, 18.196], [5.753, 8.921, 24.19], [5.746, 2.419, 22.61], [5.735, 0.919, 19.888], [7.498, 4.82, 24.628], [2.209, 2.032, 20.366], [3.728, 3.743, 20.442], [0.493, 2.374, 24.568], [9.247, 3.67, 24.202], [5.568, 4.327, 20.687], [5.752, 5.14, 22.808], [10.488, 1.674, 16.491], [7.5, 6.259, 23.098], [2.986, 7.35, 19.451], [7.229, 8.153, 18.882], [2.254, 8.918, 24.191], [0.504, 6.253, 23.095], [1.211, 0.113, 17.052], [4.819, 7.413, 17.477], [2.259, 7.665, 22.606], [7.493, 2.377, 24.571], [4.007, 7.626, 24.564], [9.252, 5.143, 22.816], [2.444, 5.403, 19.994], [4.0, 1.007, 23.09], [2.791, 7.243, 17.319], [0.72, 6.22, 20.841], [1.551, 8.703, 17.762], [9.814, 8.478, 19.955], [0.509, 7.624, 24.562], [9.636, 4.494, 15.492], [2.252, 5.138, 22.805], [9.251, 8.922, 24.196], [9.619, 9.933, 17.388], [5.827, 5.586, 19.176], [0.501, 10.065, 24.621], [8.612, 9.816, 19.099], [5.71, 7.453, 20.232], [1.786, 0.551, 19.025], [2.248, 10.39, 22.802], [0.499, 1.006, 23.095], [2.249, 3.669, 24.198], [2.703, 7.393, 15.297], [5.753, 7.668, 22.606], [8.096, 3.963, 11.893], [7.237, 8.189, 16.176], [7.142, 6.029, 17.222], [4.868, 1.822, 15.902], [4.588, 1.976, 18.453], [0.078, 3.973, 17.618], [6.966, 9.19, 14.997], [8.18, 3.297, 17.077], [8.29, 3.764, 15.52], [4.025, 10.358, 17.34], [5.54, 1.084, 11.704], [2.088, 5.48, 17.954], [9.141, 1.435, 18.797], [8.006, 10.286, 15.071], [1.629, 8.953, 20.224], [8.239, 2.391, 14.857], [4.269, 6.126, 21.066], [1.96, 9.872, 15.183], [6.72, 2.073, 11.692], [7.138, 4.728, 15.267], [5.57, 9.673, 15.42], [4.062, 1.42, 17.104], [3.515, 0.999, 13.918], [4.212, 1.796, 11.752]]}, "structure_after_r2SCAN": {"cell_angstrom": [10.5, 10.5, 30.0], "elements": "O O O O O O Si O O O O Si O Si O O O O O O Si Si O O O Si O O Si Si O O Si O O O Si Si O O O Si O Si O Si O O O O O Si Si Si O O Si Si O Si O Si O Si O O O Si O O O Si O O O Hf O O O Hf Hf Hf O O O Hf Hf O O O O O O O O O O O Hf O O Hf O Hf O Hf O O Hf Hf O O Hf O O Hf Hf Hf O O O O O Hf Hf Hf O O O O O O Hf O O O Hf Hf O O Hf Hf O O O O Nd O O Nd P O P O P O O O Nd O O O O O O P Nd O", "tags": "100011010110110101000100011010111101001101001011100110001101101100100010121122221211212212122221111112212112212121122112222121111212211211122212111111111111111111111111", "positions_angstrom": [[0.26, 5.528, 12.591], [0.661, 9.747, 8.348], [6.392, 0.08, 6.083], [7.056, 6.276, 7.973], [9.232, 1.286, 12.038], [6.574, 4.473, 9.851], [3.548, 4.322, 8.595], [1.324, 1.076, 13.112], [1.014, 5.761, 5.725], [2.228, 8.754, 10.478], [6.547, 8.198, 13.405], [2.032, 4.522, 6.024], [3.484, 6.718, 11.888], [6.131, 9.299, 10.026], [0.21, 8.219, 6.23], [8.571, 2.216, 9.692], [8.786, 9.761, 7.073], [3.737, 5.326, 9.824], [6.623, 9.384, 8.497], [3.448, 2.837, 9.242], [7.683, 5.137, 8.904], [3.454, 8.259, 11.418], [4.848, 4.446, 7.626], [6.923, 8.059, 6.148], [3.56, 4.6, 5.372], [10.334, 6.177, 9.684], [5.164, 4.517, 12.0], [0.083, 6.417, 8.136], [1.646, 10.037, 9.633], [8.781, 2.547, 8.097], [7.367, 8.749, 10.931], [2.572, 4.319, 12.041], [2.139, 8.412, 14.13], [3.22, 8.954, 12.936], [0.452, 0.403, 5.97], [0.378, 3.0, 11.571], [10.4, 6.648, 6.526], [6.131, 1.59, 6.65], [0.854, 5.007, 10.116], [8.935, 7.527, 12.78], [1.228, 3.154, 5.575], [1.014, 4.445, 11.631], [7.602, 1.926, 7.21], [0.953, 1.858, 6.536], [0.049, 7.39, 10.744], [5.069, 4.354, 6.019], [8.774, 5.817, 9.887], [4.82, 8.492, 10.558], [5.573, 0.08, 12.779], [2.431, 1.623, 7.146], [10.278, 2.245, 7.59], [0.38, 1.402, 11.896], [8.265, 2.351, 11.3], [3.51, 1.493, 8.338], [5.62, 2.829, 5.699], [5.017, 1.381, 7.804], [7.48, 7.697, 12.153], [6.693, 4.723, 11.465], [8.871, 6.285, 6.04], [3.793, 5.185, 11.443], [0.812, 0.535, 10.575], [7.275, 6.494, 6.381], [6.874, 6.29, 11.754], [-0.078, 7.099, 12.346], [2.263, 4.556, 7.636], [8.531, 4.134, 7.966], [5.74, 0.356, 10.268], [10.399, 9.663, 6.902], [6.222, 5.468, 5.626], [3.064, 0.186, 9.147], [0.861, 8.015, 13.248], [7.186, 9.444, 6.962], [4.831, 9.045, 19.278], [3.591, 9.494, 24.218], [7.267, 0.025, 20.445], [8.596, 2.002, 20.114], [8.827, 1.847, 22.217], [7.087, 7.054, 24.173], [7.093, 9.496, 24.221], [5.338, 3.095, 23.801], [8.834, 5.916, 19.771], [7.09, 0.436, 22.696], [6.626, -0.11, 17.732], [8.993, 3.83, 19.612], [3.589, 1.801, 24.168], [5.341, 8.944, 17.15], [3.593, 5.681, 22.695], [8.84, 9.817, 22.407], [-0.013, 0.888, 20.669], [3.588, 4.244, 24.226], [6.525, 2.424, 19.906], [1.833, 1.841, 22.216], [0.094, 4.24, 24.231], [8.835, 7.095, 22.215], [5.342, 9.818, 22.404], [1.007, 3.176, 19.314], [2.187, 1.599, 17.059], [3.602, 0.546, 20.606], [8.332, 0.862, 16.344], [6.902, 5.637, 20.566], [8.841, 5.697, 17.851], [5.343, 8.346, 23.793], [5.336, 1.844, 22.213], [5.393, 0.495, 19.656], [7.088, 4.245, 24.23], [1.845, 1.542, 20.028], [3.385, 3.256, 20.114], [0.084, 1.798, 24.171], [8.837, 3.095, 23.805], [5.277, 3.936, 20.236], [5.342, 4.565, 22.411], [10.228, 1.337, 16.269], [7.09, 5.684, 22.701], [2.803, 6.958, 19.152], [6.854, 7.735, 18.557], [1.844, 8.343, 23.794], [0.094, 5.678, 22.698], [0.901, -0.254, 16.879], [4.531, 7.106, 17.333], [1.849, 7.09, 22.209], [7.083, 1.802, 24.174], [3.597, 7.051, 24.166], [8.842, 4.568, 22.418], [2.076, 4.87, 19.678], [3.59, 0.432, 22.693], [2.476, 6.84, 17.045], [0.338, 5.763, 20.434], [1.207, 8.232, 17.468], [9.432, 8.012, 19.639], [0.099, 7.049, 24.165], [9.416, 4.105, 15.184], [1.842, 4.563, 22.408], [8.841, 8.347, 23.798], [9.348, 9.557, 17.118], [5.367, 5.084, 18.608], [0.092, 9.49, 24.224], [8.239, 9.358, 18.789], [5.007, 6.971, 19.527], [1.426, -0.078, 18.847], [1.838, 9.815, 22.405], [0.089, 0.43, 22.698], [1.84, 3.094, 23.801], [2.631, 7.2, 15.068], [5.343, 7.093, 22.209], [8.063, 3.902, 11.868], [6.814, 7.918, 15.873], [6.801, 5.754, 16.846], [4.288, 1.774, 15.703], [4.479, 1.688, 18.228], [-0.276, 3.624, 17.352], [6.641, 8.972, 14.723], [7.901, 3.008, 16.797], [8.041, 3.449, 15.238], [3.699, 10.173, 17.044], [5.507, 1.055, 11.644], [1.703, 5.104, 17.658], [8.778, 1.042, 18.462], [7.751, 9.976, 14.828], [1.186, 8.384, 19.934], [7.921, 2.065, 14.607], [3.901, 5.592, 20.674], [1.855, 9.707, 15.075], [6.698, 2.022, 11.646], [6.922, 4.444, 14.946], [5.258, 9.527, 15.119], [3.682, 1.241, 16.978], [3.461, 0.788, 13.754], [4.188, 1.774, 11.717]]}, "notes_on_the_results": {"known_limit": "Where our DFT code holds a lanthanide's 4f shell in the core, it uses pslibrary's PAW files with an added f projector. That projector was set by agreement with VASP, so a repeat in VASP isn't wholly independent. "}, "run_times": ["melt and quench of 2 cells with the learned potential PET-MAD, 64 runs (168 atoms): 2,090 to 5,038 s each on 4 vCPUs (AMD EPYC, Intel Xeon).", "r²SCAN relaxation in our DFT code, 128 runs (168 atoms): 156 to 801 s each on 16 vCPUs (AMD EPYC, Intel Xeon).", "HSE06 single point in our DFT code, 4 runs (168 atoms): 459 to 855 s each on 16 vCPUs (AMD EPYC, Intel Xeon)."]}